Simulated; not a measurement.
{"formula": "Ni3Cu2Ga2", "space_group": "C2/m", "property": "optical response and colour of a metal", "method": {"name": "r²SCAN", "program": "dft", "known_error": "In our tests on 21 metals, its reflectance near 633 nm missed the measured one by 4 percentage points in the median, but by 19 to 28 in copper, TiN and AuAl₂, and in an earlier test by 38 in VN."}, "notes": ["The spectrum is that of independent particles, without local fields or spin–orbit coupling. The free electrons' damping isn't calculated, but taken as 0.1 eV. The transitions between bands are smeared by 0.1 eV, and their lifetimes, which would smooth peaks and dips, are left out.", "A reflectance is a flat surface's at normal incidence, and the colour is that of its mirror reflection in daylight. They and ε are means over polarisations. The film is free-standing and has that mean ε, and the sunlight is AM1.5G. The sphere is far smaller than the wavelength, and a value for a range is a mean over photon energy.", "r²SCAN puts the filled d bands of Cu too high, so any transitions from them begin too low, in a true metal by some tenths of an eV.", "The lowest plasmon is taken as the first energy at which ε₁ rises through zero with an ε₂ under 2, or under 5 if that zero is sharp. The strongest peak of energy loss can lie far higher. Over 8 eV ε₁ often grazes zero, so the plasmon can be many eV wide, and another zero could have counted. Its energy hasn't been tested against measurement."], "structure": {"cell": {"a": 7.668, "b": 3.668, "c": 5.923, "beta": 100.9}, "sites": [["Ni", "2a", 0, 0, 0], ["Ni", "4i", 0.2811, 0, 0.8504], ["Cu", "4i", 0.1407, 0, 0.42], ["Ga", "4i", 0.4224, 0, 0.2564]], "relaxed_in": "r²SCAN", "starting_structure": "a calculated one from the Alexandria database"}, "values": {"unscreened_plasma_energy_of_free_electrons_eV": 5.84, "least_unscreened_plasma_energy_over_polarisations_eV": 4.96, "polarisation_of_plasmon_and_onset": "in the direction in which the crystal conducts best", "lowest_plasmon_eV": 16.42, "interband_onset_eV": null, "reflectance_percent": {"450 nm": 50, "550 nm": 58, "633 nm": 62, "650 nm": 63}, "permittivity_at_633_nm": {"ε1": -8.3, "ε2": 15}, "interband_ε2": {"0.5 eV": 51, "0.75 eV": 42, "1 eV": 36, "1.25 eV": 26, "1.5 eV": 21, "2 eV": 15, "3 eV": 9.2, "5 eV": 8.8}, "plasmonic_quality_−ε1/ε2_at_633_nm": 0.54, "colour_CIELAB": {"L*": 81, "a*": 0, "b*": 7, "C*": 7}, "sunlight_absorbed_by_an_opaque_piece_percent": 34, "daylight_through_a_10_nm_film_percent": 30, "width_of_hyperbolic_range_eV": 0.0, "absorption_of_a_small_sphere_in_water_um2_per_um3": {"400 to 700 nm": 22, "700 to 1350 nm": 4.6}, "mean_interband_ε2_from_800_to_2500_nm": 34}, "ground_state": {"method": "r²SCAN", "program": "dft", "energy_above_hull_meV_per_atom": 69, "magnetic_order": "none"}, "notes_on_the_results": {"notes": ["The free electrons' plasma energy is 5.84 eV (6.5 nearly perpendicular to the bc plane, 5.9 along b and 5.0 at 10° from c). The plasmon is given for light polarised in the direction in which the crystal conducts best. That polarisation's ε₁ first rises through zero at 4.20 eV, but with an ε₂ of 8.1 that is too damped to count as a plasmon. The lowest zero that is sharp, or has little loss, is the plasmon at 16.42 eV.", "For light polarised in the direction in which the crystal conducts best, the ε₂ of the transitions between bands is already over 1 at 0.3 eV, the lowest energy that is looked at, so no onset is given. A clear window, in which it stays under 1 just above the plasmon, is looked for only where the plasmon lies under 5 eV.", "At 633 nm, depending on the polarisation, the reflectance runs from 60 to 64%, a contrast of 4 points.", "The absorption of a small sphere of it in water has no strong, clear peak between 0.5 and 5 eV, but rises to 51 μm² per μm³ by 5 eV. The sphere's plasmon needs ε₁ near −3.5 and a small ε₂.", "From 3.41 eV to 4.22 eV, ε₁ is negative for one polarisation and positive for another, and that is the widest of several such stretches. But to count as hyperbolic it has to be larger in size than ε₂ in both, and no such range is 0.05 eV wide. Within that stretch it comes nearest at 4.05 eV, where ε is −0.56 + 8.4i nearly perpendicular to the bc plane and 0.51 + 7.3i at 4° from c."]}, "run_times": {"this_property": ["r²SCAN single point with independent-particle optics (7 atoms, 768 k-points, 384-point k-mesh for the optics, 104 bands, k·p interpolation between the k-points): 2.8 min on 4 vCPUs (AMD EPYC)."]}}